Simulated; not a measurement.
{"formula": "Ba2LaF8", "space_group": "Immm", "property": "magnetic ground state among collinear orders", "method": {"name": "r²SCAN", "program": "dft", "known_error": "On oxides and halides that come out as metals without a U in our tests, it told rightly whether a magnet has a net moment or is an antiferromagnet in 25 of 44, and gave moments to 32 of 38 that have no magnetic order. Its competing phases and elements may have used one too. Put on one zero, their energies agreed within 0.13 meV per atom in nine of ten, but about one magnetic run in fifty ended in another state."}, "notes": ["The moments are spins alone, and a site's is that within a sphere whose radius is about 0.4 of its atom's shortest bond.", "A label such as F2 counts that element's sites, in the structure's order.", "Without a U, r²SCAN can turn an insulating oxide or halide with moments into a metal.", "r²SCAN can give a metal moments that are too large, or that the real one lacks, and can choose the wrong order."], "caution": "Some of these results are doubtful; see the notes after them.", "values": {"magnetic_order": "ferromagnetic", "kind_of_order_is_decided_in_this_method": false, "net_moment_μB_per_formula_unit": 1.0, "magnetisation_T": 0.069, "site_moments_μB": {"F2": 0.34, "F1": 0.11}, "spin_polarisation_at_fermi_level_percent": -100, "whole_band_gap_of_the_insulating_spin_eV": 7.11, "list_of_orders": [{"order": "parallel spins", "energy_meV_per_magnetic_atom": 0}, {"order": "spins opposed in half of the F2–F2 pairs at 4.10 Å, none at 4.43 Å and all at 5.96 Å", "energy_meV_per_magnetic_atom": 0.4}, {"order": "spins opposed in all of the F2–F2 pairs at 4.10 Å, none at 4.43 Å and none at 5.96 Å", "energy_meV_per_magnetic_atom": 0.5}, {"order": "spins opposed in half of the F2–F2 pairs at 4.10 Å, all at 4.43 Å and none at 5.96 Å", "energy_meV_per_magnetic_atom": 1.2}]}, "structure": {"cell": {"a": 4.425, "b": 5.963, "c": 12.85}, "sites": [["Ba", "4i", 0, 0, 0.3222], ["La", "2a", 0, 0, 0], ["F", "4h", 0, 0.2744, 0.5], ["F", "4j", 0.5, 0, 0.1824], ["F", "8l", 0, 0.2586, 0.1396]], "relaxed_in": "r²SCAN", "starting_structure": "a calculated one from the Alexandria database"}, "ground_state": {"method": "r²SCAN", "program": "dft", "energy_above_hull_meV_per_atom": 59}, "notes_on_the_results": {"notes": ["By their coarse meshes of k-points, the list's energies can be several meV off.", "The polarisation is averaged over about 0.1 eV, and is negative since it favours the minority spin.", "The crystal's relaxation began in space group C2/m with 11 atoms in the primitive cell, and ended within 0.03 Å of the higher symmetry of space group Immm.", "The magnetic order is undecided, since the lowest states are too close to rank with confidence. One of them has opposed spins and no net moment, and the values are for another.", "This is the lowest state found from 17 collinear starts. The list's distances and energies, per magnetic atom, are from rougher runs with fewer k-points, on the structure relaxed from parallel spins. With the two compared states relaxed and with the full k-points, the best other state lies 0.3 meV per magnetic atom higher. The list leaves out further states, from +1.3 up. The atoms that count as magnetic here are 1/4 of the F.", "The ground state's Fermi level lies about 0.2 eV below a gap of about 6.6 eV, with 1 hole between them for every 11 atoms. It is a half-metal, with its gap in the majority spin."]}}